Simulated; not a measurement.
{"material": "amorphous B₀.₇Al₀.₃O₁.₅ on GaN", "family": "amorphous insulators on GaN and silicon carbide", "design": {"channel": "GaN", "host": "B", "guest": "Al", "share": 0.3, "nitrogen": 0}, "what": "band alignment of amorphous B₀.₇Al₀.₃O₁.₅ on GaN(0001)", "method": "The line-up is the mean of 10 stacks in r²SCAN, and the insulator's edges are the median of 6 vibrating cells in dielectric-dependent PBE0. All were quenched with the learned potential PET-MAD. The channel's edges are HSE06's, with spin–orbit coupling. The code is our DFT code, but for the channel's lattice and spin–orbit shift and the permittivity, which are VASP's. The interfaces are abrupt, with no interlayer. A stack has a gap if r²SCAN gives it over 0.3 eV at its one k-point. The others are averaged in, and the barriers are unsound if they are the majority. The optical permittivity is from r²SCAN in VASP.", "check_against_measurements": {"summary": "Barriers for holes were compared with 18 photoemission values from three groups, mostly of simple oxides on GaN. A change of insulator within one group's values was 0.63 eV off, against 1.03 eV for predicting no change, but among the metal oxides alone it was hardly better than predicting no change. Barriers for electrons failed the same check (1.6 eV off, no better than no change), and oxynitrides, the interface's own dipole and the other properties are unchecked.", "properties": {"barrier for holes": {"bar": "missed, with an error in a change of 0.63 eV, where 0.5 was allowed and predicting no change gives 1.03", "least_change_taken_as_resolved": "0.65 eV"}}, "failed": {"barrier for electrons": "an error in a change of 1.63 eV, against a bar of 0.50 and 1.60 for predicting no change"}}, "known_limit": "Against 12 measured cases on GaN and SiC, ten of this method's conduction edges were within about 0.8 eV, as often high as low. MgO's was about 3 eV too low, and that of an oxide of Al and Ti 1.5 eV too high. So a change in the barrier for electrons between insulators was no better than predicting none.", "caveats": ["By our own rule, a cell is partly crystallised if its cations' strongest Bragg peak is over half a perfect crystal's. Glassy ones have 0.15 to 0.4 of it, and some lie between.", "The hybrid's gaps of these glasses can miss those of real films by about 2 eV either way. Silica's is 9.9 eV against a measured 8.9 (Afanas'ev and Stesmans, 2000), and MgO's barriers on GaN are 2.3 eV for holes and 0.1 for electrons, against a measured 1.2 and 2.8 (Supardan and colleagues, 2019)."], "percent_of_stacks_with_a_gap": 90.0, "channel_gap_ev": 3.154, "values": {"electron_barrier_ev": 4.235, "hole_barrier_ev": 1.855, "insulator_gap_ev": 9.244, "density_g_cm3": 1.957, "optical_permittivity": 2.138}, "standard_errors_of_sampling": {"electron_barrier_ev": 0.24, "hole_barrier_ev": 0.231, "insulator_gap_ev": 0.109, "density_g_cm3": 0.044, "optical_permittivity": 0.024}, "partly_crystallised_but_counted_with_the_rest": {"stacks": "0 of 10", "cells_of_the_glass": "0 of 6"}, "definitions": "The barrier for holes is the channel's valence edge less the insulator's, and that for electrons is the insulator's conduction edge less the channel's. By our own rule, the glass's valence edge passes over one filled level for every 20 anions, which in oxides usually puts it 0.2 to 0.7 eV under the highest, and with nitrogen can put it further. Its conduction edge passes over up to as many empty levels that are spread over fewer than ten atoms.", "run_times": ["r²SCAN and HSE06 on the channel's crystal in our DFT code (4 atoms): 11 s on 16 vCPUs (Intel Xeon).", "melt, quench and vibrations of the glass with PET-MAD, 6 runs (125 atoms): 2,327 to 3,425 s each on 4 vCPUs (AMD EPYC).", "r²SCAN relaxation of the glass in our DFT code, 6 runs (125 atoms): 206 to 721 s each on 16 vCPUs (AMD EPYC, Intel Xeon).", "levels of the glass in our DFT code, once with HSE06 and twice with dielectric-dependent PBE0, 6 runs (125 atoms): 221 to 334 s each on 16 vCPUs (AMD EPYC).", "melt and quench of the insulator on the channel with PET-MAD, 10 runs (312 atoms): 1,132 to 2,478 s each on 16 vCPUs (AMD EPYC, Intel Xeon).", "r²SCAN relaxation of the stack in our DFT code, 10 runs (402 atoms): 334 to 1,125 s each on 16 vCPUs (AMD EPYC, Intel Xeon)."]}